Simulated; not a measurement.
{"formula": "Rb2Y2HfS6", "space_group": "C2/m", "property": "band gap", "method": {"name": "HSE06, without phonons or spin–orbit coupling, but for the values that name the coupling", "program": "dft", "known_error": "In our tests on 150 semiconductors to which it gave 1 to 4 eV, HSE06 missed the measured gap by 0.3 eV on average, and was up to about 1 eV too narrow in ionic ones."}, "notes": ["The change that spin–orbit coupling makes to the gap is from HSE06 made self-consistent with it.", "Coordinates of k are in the reciprocal axes of the conventional cell."], "values": {"band_gap_eV": 3.0, "gap_type": "indirect", "valence_top_at": "Γ", "conduction_bottom_at": "zone-boundary point k = (0, 1, 0)", "least_direct_gap_eV": 3.35, "least_direct_gap_at": "zone-boundary point k = (0, 1, 0)", "band_gap_with_spin_orbit_eV": 2.95, "least_direct_gap_with_spin_orbit_eV": 3.35}, "structure": {"cell": {"a": 6.774, "b": 11.653, "c": 8.091, "beta": 106.72}, "sites": [["Rb", "4g", 0, 0.1709, 0], ["Y", "4h", 0, 0.3335, 0.5], ["Hf", "2c", 0, 0, 0.5], ["S", "4i", 0.2492, 0, 0.3134], ["S", "8j", 0.2223, 0.1573, 0.6877]], "relaxed_in": "r²SCAN+rVV10", "starting_structure": "a calculated one from the Alexandria database"}, "ground_state": {"method": "r²SCAN+rVV10", "program": "dft", "energy_above_hull_meV_per_atom": 0, "band_gap_eV": 2.41, "band_gap_with_spin_orbit_eV": 2.36, "magnetic_order": "none"}, "run_times": {"this_property": ["HSE06 single point with band energies, 2 runs (11 atoms): 10 s (18 k-points, bands at 1 k-point) and 15 s (30 k-points, bands at 5 k-points) on 16 vCPUs (AMD EPYC).", "HSE06+SOC single point with band energies (11 atoms, 18 k-points, bands at 1 k-point): 59 s on 16 vCPUs (AMD EPYC).", "Together these used 22 vCPU-minutes."]}}